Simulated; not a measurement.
{"title": "C₂H₅* → H* + C₂H₄(g), at two bonded surface atoms (In–C₂H₅ and bare As) on InAs(110)", "sort": "β-hydride elimination", "process": "epitaxy on InAs from the vapour, or its doping, pretreatment or contamination", "equation": "C₂H₅* → H* + C₂H₄(g)", "surface": "InAs(110): unreconstructed, and the face of cleavage rather than the usual one of growth. It is clean but for the reacting site. The site is two bonded surface atoms (In and As), of which the first bears C₂H₅ and the second nothing. In the equation, * marks a group on the surface.", "series": [{"series": "β-hydride elimination, as the crystal changes (reaction: C₂H₅* → H* + C₂H₄(g); face: (110); cover of the other sites: none; site: two bonded surface atoms; other atom's group: nothing)", "what_changes": "the crystal", "here": "InAs, at two bonded surface atoms (In–C₂H₅ and bare As)"}, {"series": "β-hydride elimination, as the reaction changes (crystal: InAs; face: (110); cover of the other sites: none; site: two bonded surface atoms; other atom's group: nothing)", "what_changes": "the reaction", "here": "C₂H₅* → H* + C₂H₄(g), at two bonded surface atoms (In–C₂H₅ and bare As)"}, {"series": "β-hydride elimination, as the face changes (reaction: C₂H₅* → H* + C₂H₄(g); crystal: InAs; cover of the other sites: none; other atom's group: nothing)", "what_changes": "the face", "here": "(110), at two bonded surface atoms (In–C₂H₅ and bare As)"}], "method": {"slab": "The slab has 5 atomic layers, and was built at the bulk's r²SCAN+rVV10 lattice constants. Its lowest layer is held, as is the underside's ending of H. The top's reconstruction and cover were chosen, and weren't tested against others. For this record DFT relaxed all but the 24 held atoms of the slab's 79 (In₃₀As₃₀C₂H₁₇), in a periodic cell of 12.90 by 12.17 Å at 90° (1.57 nm²) that is 27.5 Å high.", "dft": "Plane-wave PAW DFT in our DFT code, with a cutoff of 510 eV (around which the plane waves fade out), a 2×2 mesh of k-points shifted from Γ by 0.5 and 0.5 of a step, Gaussian smearing of 0.02 eV and a dipole correction. Each gas is one molecule in a box, at the same cutoff. Structures were converged on r²SCAN+rVV10's own forces, to 0.03 eV/Å unless a doubt says otherwise, by our optimiser, in which a learned potential only chooses the next point. Each energy is then a single point with a search for lower electronic states, magnetic ones included. The values in HSE06-D3(BJ), rev-vdW-DF2 and RPBE are such single points on r²SCAN+rVV10's structures, and not those methods' own minima or saddles. RPBE has no dispersion term, so can put a state that dispersion binds, as it does a large adsorbed molecule, far too high.", "search": "Paths were searched with the potential PET-MAD (PET-MAD-S 1.6, learned from r²SCAN without spin), with D3(BJ) added. From 4 choices of reacting atoms it relaxed 104 poses with the bonds half made, tried to climb from 16 of them to saddles, and drove the bonds from 10 other starts, and found 13 paths, repeats included. The choices were of these sorts: the group's β H atom goes to the In atom that bore the alkyl; the group's β H atom goes to a surface As atom that is bonded to its site; the group's β H atom goes to a surface As atom that is three or more bonds from its site. 3 of the lowest paths were then tried in DFT. The record gives one that runs downhill from the gas if there is one, and otherwise the lowest, preferring those without side reactions. Each saddle has a negative curvature in DFT, and was followed down on both sides. A lower path, or another reaction altogether, may exist.", "zero_point_terms": "They are harmonic, from the vibrations of 15 atoms at and around the reacting bonds, with all the others held. Each is for r²SCAN+rVV10's own states, and needn't suit a method whose value is between others.", "warnings": "The optimiser's points go through the program's interface for dynamics, which can warn of a trajectory's energy whenever the search jumps to an unrelated structure. A real change of electronic state at a given structure shows against its single point, and is then listed as a doubt."}, "known_errors": ["Too few measurements were found to check this sort of step. Against 2 barriers to ethylene's leaving from ethyl groups on Si(001), with and without Ge, with zero-point terms added and the lowest of our mechanisms for each, r²SCAN+rVV10 was off by 0.06 eV on average (3% of their mean size), and too high in 1. On the same structures the error was 0.17 eV (9%) in HSE06-D3(BJ), 0.16 eV (8%) in rev-vdW-DF2, 0.59 eV (31%) in RPBE. Both references rest on desorption peaks with an assumed prefactor, and are uncertain by about 15%.", "In 94 random steps of this kind, a second search with two to four times the tries found a path more than 0.1 eV lower, or one with no barrier, in 6, where barriers averaged 1.0 eV. Six slower ones hadn't ended, and neither search can find a mechanism that wasn't among its routes.", "On our structures, mostly of non-metals, VASP's single points repeated 133 of r²SCAN+rVV10's barriers to 0.008 eV on average (1% of their mean size), and 159 reaction energies to 0.012 eV (1%). A finer k-mesh moved such values by under 0.01 eV on average (under 1%), and by 0.17 eV at most.", "Energies are electronic ones, extrapolated to no smearing, with no zero-point, thermal or entropy terms and no spin–orbit coupling. They hold for this slab and coverage, and the slab's size wasn't varied for this case."], "doubts": ["Some of these results are doubtful; see the notes after them."], "reacting_bonds": {"site_and_mechanism": "the group's β H atom goes to a surface As atom that is three or more bonds from its site", "bonds_to_form": ["H75–As10"], "bonds_to_break": ["C74–H75"], "bonds_free_to_break_or_stay": ["In8–C74", "In8–C73"]}, "outcome": "One saddle was found on the path.", "values": [{"quantity": "barrier", "definition": "The energy of the saddle less that of the surface before the step.", "eV": {"r²SCAN+rVV10": 1.34, "HSE06-D3(BJ)": 1.43, "rev-vdW-DF2": 1.29, "RPBE": 1.39}, "agreement": "The slab's 3 methods with dispersion span 0.14 eV, or 10% of r²SCAN+rVV10's value.", "zero_point_term_to_add_eV": {"r²SCAN+rVV10": -0.19}}, {"quantity": "reverse barrier", "definition": "The energy of the saddle less that of the path's end.", "eV": {"r²SCAN+rVV10": 0.82, "HSE06-D3(BJ)": 0.88, "rev-vdW-DF2": 0.81, "RPBE": 0.77}, "agreement": "The slab's 3 methods with dispersion span 0.07 eV, or 9% of r²SCAN+rVV10's value.", "zero_point_term_to_add_eV": {"r²SCAN+rVV10": -0.08}}, {"quantity": "reaction energy", "definition": "The energy of the products apart less that of the surface before the step. It's negative where the step releases energy. The surface after was relaxed from this path's end, and may not be in its lowest form.", "eV": {"r²SCAN+rVV10": 1.06, "HSE06-D3(BJ)": 1.14, "rev-vdW-DF2": 0.88, "RPBE": 0.52}, "agreement": "The slab's 3 methods with dispersion agree on the sign, and span 0.26 eV, or 25% of r²SCAN+rVV10's value. RPBE, without dispersion, has the same sign as r²SCAN+rVV10.", "zero_point_term_to_add_eV": {"r²SCAN+rVV10": -0.17}}, {"quantity": "reaction energy before anything leaves", "definition": "The energy of the path's end less that of the surface before the step.", "eV": {"r²SCAN+rVV10": 0.53, "HSE06-D3(BJ)": 0.56, "rev-vdW-DF2": 0.48, "RPBE": 0.62}, "agreement": "The slab's 3 methods with dispersion agree on the sign, and span 0.08 eV, or 15% of r²SCAN+rVV10's value. RPBE, without dispersion, has the same sign as r²SCAN+rVV10.", "zero_point_term_to_add_eV": {"r²SCAN+rVV10": -0.11}}, {"quantity": "desorption energy of what leaves", "definition": "The energy of the products apart less that of the path's end. It includes the surface's relaxation afterwards, and no barrier to it was searched for.", "eV": {"r²SCAN+rVV10": 0.53, "HSE06-D3(BJ)": 0.58, "rev-vdW-DF2": 0.4, "RPBE": -0.1}, "agreement": "The slab's 3 methods with dispersion agree on the sign, and span 0.18 eV, or 34% of r²SCAN+rVV10's value. RPBE, without dispersion, has the opposite sign to r²SCAN+rVV10.", "zero_point_term_to_add_eV": {"r²SCAN+rVV10": -0.06}}], "rate_constants": {"about": "log₁₀ of rates in s⁻¹ over one saddle at one site, by harmonic transition-state theory. Each takes its method's energies, and r²SCAN+rVV10's quantum vibrations of the atoms that the zero-point terms cover, with those under 50 cm⁻¹ raised to that. The spread is that of the methods with dispersion. It isn't the whole error, since tunnelling, other paths, anharmonic motion and the other atoms' entropy are left out. None is given where a barrier is too low for the theory, or from a molecule that the method binds by under 3kT. They haven't been checked against measurements, and aren't rates of growth or etching.", "tables": [{"of": "From the surface before the step over the saddle.", "rates": [{"celsius": 400, "log10_per_second": {"r²SCAN+rVV10": 3.7, "HSE06-D3(BJ)": 3.0, "rev-vdW-DF2": 4.1, "RPBE": 3.4}, "spread_in_decades": 1.1}, {"celsius": 550, "log10_per_second": {"r²SCAN+rVV10": 5.4, "HSE06-D3(BJ)": 4.8, "rev-vdW-DF2": 5.7, "RPBE": 5.1}, "spread_in_decades": 0.9}, {"celsius": 700, "log10_per_second": {"r²SCAN+rVV10": 6.5, "HSE06-D3(BJ)": 6.1, "rev-vdW-DF2": 6.8, "RPBE": 6.3}, "spread_in_decades": 0.7}]}, {"of": "Backwards from the path's end over the saddle. The molecule can desorb instead, so this doesn't rank gases by how readily they react.", "rates": [{"celsius": 400, "log10_per_second": {"r²SCAN+rVV10": 6.4, "HSE06-D3(BJ)": 5.9, "rev-vdW-DF2": 6.5, "RPBE": null}, "spread_in_decades": 0.6}, {"celsius": 550, "log10_per_second": {"r²SCAN+rVV10": 7.4, "HSE06-D3(BJ)": 7.0, "rev-vdW-DF2": 7.5, "RPBE": null}, "spread_in_decades": 0.5}, {"celsius": 700, "log10_per_second": {"r²SCAN+rVV10": 8.1, "HSE06-D3(BJ)": 7.8, "rev-vdW-DF2": 8.2, "RPBE": null}, "spread_in_decades": 0.4}]}]}, "notes": ["Where two minima follow each other on the path, the saddle between them wasn't located. They can differ in conformation or in bonding.", "A separate search over sites and conformers found no product of this equation alone that lies more than 0.05 eV below this path's."], "states": {"about": "All of these are r²SCAN+rVV10's, unless a key names another method. An atom's number is its place in the cell, and a bonded neighbour is any atom within about 1.3 times the sum of the covalent radii, which at a saddle can be a mere contact. Energies count from the surface before the step, with any arriving gas far away. An imaginary wavenumber is from DFT's curvature along a direction that the optimiser's model gave, so its size is a lower limit. Stiff vibrations are the harmonic ones above 1300 cm⁻¹, of the atoms around the reacting bonds alone. Atoms' moments are Hirshfeld's. A slab's gap and edges are those of the whole thin slab at its k-points, surface states and underside included, so they aren't the material's own. Those points omit Γ, so they can overstate even the slab's gap, and serve only to compare states. Where a molecule has no bound empty level, its LUMO is a state of its box. The dipole is the whole cell's, and is positive where its positive end is on top.", "in_order": [{"state": "the surface before the step", "is": "a minimum", "energy_eV": 0.0, "lengths_Å": {"H75–As10": 3.31, "C74–H75": 1.09, "In8–C74": 3.09, "In8–C73": 2.19}, "bonded_neighbours_Å": {"In8": "C73 2.19, As4 2.64, As20 2.68, As5 2.76", "As10": "In2 2.60, In1 2.61, In22 2.66", "C73": "H79 1.09, H78 1.09, C74 1.52, In8 2.19", "C74": "H76 1.09, H75 1.09, H77 1.09, C73 1.52", "H75": "C74 1.09"}, "bader_charges_e": {"In8": 0.93, "As10": -0.68, "C73": -0.3, "C74": 0.05, "H75": -0.03}, "moments_muB": {"cell": 1.0, "As5": 0.68}, "gap_eV": {"r²SCAN+rVV10": 0.67, "HSE06-D3(BJ)": 1.06}, "band_edges_from_the_vacuum_eV": {"r²SCAN+rVV10": {"highest_filled": -5.27, "lowest_empty": -4.6}, "HSE06-D3(BJ)": {"highest_filled": -5.43, "lowest_empty": -4.37}}, "dipole_e_Å": 0.18}, {"state": "the path's start", "is": "a minimum", "energy_eV": 0.0, "lengths_Å": {"H75–As10": 3.31, "C74–H75": 1.09, "In8–C74": 3.09, "In8–C73": 2.19}}, {"state": "intermediate 1", "is": "a minimum", "energy_eV": 0.15, "lengths_Å": {"H75–As10": 3.11, "C74–H75": 1.09, "In8–C74": 3.33, "In8–C73": 2.51}}, {"state": "the saddle", "is": "a saddle", "energy_eV": 1.34, "lengths_Å": {"H75–As10": 1.6, "C74–H75": 1.88, "In8–C74": 3.32, "In8–C73": 2.33}, "angles_deg": {"C74–H75–As10": 158}, "imaginary_wavenumber_per_cm": 173, "stiff_vibrations_per_cm": [1419, 1430, 1491, 3042, 3115, 3119, 3211], "bonded_neighbours_Å": {"In8": "C73 2.33, As20 2.65, As4 2.67, As5 2.69", "As10": "H75 1.60, In2 2.63, In22 2.67, In1 2.68", "C73": "H79 1.09, H78 1.09, C74 1.42, In8 2.33", "C74": "H77 1.08, H76 1.08, C73 1.42", "H75": "As10 1.60"}, "bader_charges_e": {"In8": 0.88, "As10": -0.51, "C73": -0.25, "C74": -0.1, "H75": -0.07}, "moments_muB": {"cell": 1.0, "C74": 0.37}, "gap_eV": {"r²SCAN+rVV10": 0.66, "HSE06-D3(BJ)": 0.97}, "dipole_e_Å": 0.24}, {"state": "intermediate 2", "is": "a minimum", "energy_eV": 1.22, "lengths_Å": {"H75–As10": 1.51, "C74–H75": 2.7, "In8–C74": 3.19, "In8–C73": 2.38}}, {"state": "the path's end", "is": "a minimum", "energy_eV": 0.53, "lengths_Å": {"H75–As10": 1.51, "C74–H75": 3.02, "In8–C74": 2.84, "In8–C73": 2.83}, "stiff_vibrations_per_cm": [1366, 1461, 1637, 2179, 3112, 3127, 3196, 3222], "bonded_neighbours_Å": {"In8": "As20 2.62, As5 2.62, As4 2.63", "As10": "H75 1.51, In1 2.63, In22 2.67, In2 2.79", "C73": "H79 1.08, H78 1.08, C74 1.34", "C74": "H77 1.08, H76 1.09, C73 1.34", "H75": "As10 1.51"}, "bader_charges_e": {"In8": 0.8, "As10": -0.35, "C73": -0.08, "C74": -0.09, "H75": -0.23}, "moments_muB": {"cell": 1.0, "In2": 0.48, "As11": 0.14}, "gap_eV": {"r²SCAN+rVV10": 0.78, "HSE06-D3(BJ)": 1.0}, "dipole_e_Å": 0.4}, {"state": "the surface after the step", "is": "a minimum", "lengths_Å": {"H75–As10": 1.51}, "stiff_vibrations_per_cm": [2175], "bonded_neighbours_Å": {"In8": "As5 2.60, As4 2.61, As20 2.61", "As10": "H75 1.51, In1 2.62, In22 2.67, In2 2.79", "H75": "As10 1.51"}, "bader_charges_e": {"In8": 0.73, "As10": -0.34, "H75": -0.22}, "moments_muB": {"cell": 1.0, "In2": 0.48, "As11": 0.14}, "gap_eV": {"r²SCAN+rVV10": 0.77, "HSE06-D3(BJ)": 0.99}, "band_edges_from_the_vacuum_eV": {"r²SCAN+rVV10": {"highest_filled": -4.54, "lowest_empty": -3.77}, "HSE06-D3(BJ)": {"highest_filled": -4.59, "lowest_empty": -3.59}}, "dipole_e_Å": 0.18}, {"state": "the leaving gas", "is": "a molecule of C₂H₄", "stiff_vibrations_per_cm": [1385, 1472, 1682, 3122, 3138, 3196, 3226], "bonded_neighbours_Å": {"C73": "H78 1.08, H79 1.08, C74 1.32", "C74": "H76 1.08, H77 1.08, C73 1.32"}, "bader_charges_e": {"C73": -0.03, "C74": -0.03}, "homo_lumo_gap_eV": {"r²SCAN+rVV10": 6.24, "HSE06-D3(BJ)": 7.1}}]}, "structures": {"about": "Positions in Å of the reacting groups and the atoms that hold them, with the vacuum along +z. The slab is periodic in its plane, so two bonded atoms may be printed a cell apart. The minima and saddles are r²SCAN+rVV10's.", "the path's start": "In1 0.01 11.64 15.53; In2 4.30 11.62 15.56; As4 2.11 4.20 16.32; As5 6.34 4.65 15.86; In8 3.98 6.05 16.19; As10 2.15 10.34 16.26; As20 4.30 7.42 13.92; In22 2.19 9.02 13.95; C73 4.08 7.30 17.98; C74 2.78 7.26 18.76; H75 1.94 7.63 18.17; H76 2.52 6.25 19.09; H77 2.83 7.89 19.66; H78 4.92 6.94 18.58; H79 4.33 8.31 17.65", "the saddle": "In1 -0.18 11.65 15.54; In2 4.52 11.70 15.50; As4 2.16 4.27 16.33; As5 6.38 4.29 16.31; In8 4.25 5.90 16.05; As10 2.21 10.51 15.93; As20 4.31 7.45 13.89; In22 2.19 8.97 13.75; C73 4.35 7.16 18.01; C74 3.56 8.34 18.20; H75 2.59 9.30 16.91; H76 2.60 8.27 18.69; H77 4.06 9.30 18.23; H78 4.05 6.31 18.62; H79 5.42 7.33 18.02", "the path's end": "In1 -0.20 11.73 15.49; In2 4.59 12.15 16.21; As4 2.16 4.23 16.29; As5 6.47 4.22 16.26; In8 4.31 5.61 15.70; As10 2.21 10.74 15.85; As20 4.33 7.50 13.88; In22 2.17 8.99 13.83; C73 4.77 6.78 18.23; C74 3.88 7.60 17.67; H75 1.92 9.80 17.00; H76 2.81 7.40 17.72; H77 4.19 8.52 17.18; H78 4.47 5.87 18.75; H79 5.83 7.01 18.21"}, "notes_on_the_results": {"doubts": ["The search met a form of the surface 0.16 eV below the one that it began from, and energies count from the lower. A state that doesn't share that form may be too high by about as much."]}, "run_times": ["relaxations with the learned potential PET-MAD and D3(BJ) (79 atoms): 29 s on 8 vCPUs (AMD EPYC).", "search for the step's paths with the learned potential PET-MAD and D3(BJ) (79 atoms): 1,714 s on 16 vCPUs (Intel Xeon).", "r²SCAN+rVV10 relaxation in our DFT code, with the learned potential PET-MAD choosing the steps, 4 runs (73 to 79 atoms): 299 to 660 s each on 16 vCPUs (AMD EPYC, Intel Xeon).", "r²SCAN+rVV10 single point in our DFT code, with a search for lower electronic states, 9 runs (73 to 79 atoms): 321 to 1,205 s each on 16 vCPUs (AMD EPYC, AMD EPYC 9755, Intel Xeon).", "r²SCAN+rVV10 search for saddles and their ends in our DFT code, with the learned potential PET-MAD choosing the steps (79 atoms): 8,963 s on 16 vCPUs (AMD EPYC).", "search for the lowest product with the learned potential PET-MAD and D3(BJ) (79 atoms): 253 s on 16 vCPUs (AMD EPYC).", "r²SCAN+rVV10 relaxation of a molecule in our DFT code, with the learned potential PET-MAD choosing the steps (6 atoms): 84 s on 8 vCPUs (Intel Xeon).", "r²SCAN+rVV10 single point of a molecule in our DFT code, with a search for lower electronic states (6 atoms): 81 s on 8 vCPUs (Intel Xeon).", "rev-vdW-DF2 single point of a molecule in our DFT code, with a search for lower electronic states (6 atoms): 15 s on 8 vCPUs (AMD EPYC).", "RPBE single point of a molecule in our DFT code, with a search for lower electronic states (6 atoms): 8 s on 8 vCPUs (AMD EPYC).", "HSE06-D3(BJ) single point of a molecule in our DFT code, with a search for lower electronic states (6 atoms): 58 s on 8 vCPUs (Intel Xeon).", "rev-vdW-DF2 single point in our DFT code, with a search for lower electronic states (79 atoms): 628 s on 16 vCPUs (Intel Xeon).", "RPBE single point in our DFT code, with a search for lower electronic states (79 atoms): 267 s on 16 vCPUs (Intel Xeon).", "HSE06-D3(BJ) single point in our DFT code, with a search for lower electronic states (79 atoms): 33 s on one H100.", "rev-vdW-DF2 single points on 3 structures in our DFT code, with a search for lower electronic states (79 atoms): 445 s on 16 vCPUs (AMD EPYC).", "RPBE single points on 3 structures in our DFT code, with a search for lower electronic states (79 atoms): 556 s on 16 vCPUs (AMD EPYC).", "HSE06-D3(BJ) single points on 3 structures in our DFT code, with a search for lower electronic states (79 atoms): 79 s on one H100.", "r²SCAN+rVV10 force constants by finite differences in our DFT code, 4 runs (73 to 79 atoms): 3,376 to 7,362 s each on 16 vCPUs (AMD EPYC, Intel Xeon, Intel Xeon 6975P-C, Intel Xeon Platinum 8488C).", "r²SCAN+rVV10 force constants by finite differences in our DFT code (6 atoms): 95 s on 8 vCPUs (AMD EPYC)."]}